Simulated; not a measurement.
{"formula": "K3Ce3SnSe8", "space_group": "R-3m", "property": "electric field gradients and quadrupole couplings", "method": {"name": "r²SCAN+rVV10", "program": "dft", "known_error": "In our tests on 74 crystals, none a known magnet or with a U, 83 quadrupole couplings lay typically 10% from the measured ones, but small ones can be far off, and in four salts with nearly degenerate d orbitals Fe's Mössbauer splittings were mostly 1.6 to 3 times too large."}, "notes": ["The gradients are for atoms at rest. Vzz is the tensor's principal value of largest size. A coupling is the size of eQVzz/h, for the isotope's tabulated quadrupole moment Q (Stone, IAEA, INDC(NDS)-0833, 2021). A site's number counts its element's sites in the structure's order.", "Spin–orbit coupling is left out, which can move the gradients at and beside Ce and Sn. In our tests it moved some heavy elements' by next to nothing, and Bi's in Bi₂Se₃ by over half.", "The gradients are those of the magnetic state, whose order, uneven filling of the orbitals or slight distortion can give a site a gradient or an asymmetry that the structure's symmetry forbids. Where it makes a site's atoms differ, the largest is given. An NQR line leaves out the hyperfine field of that order, which would split it.", "The remaining notes are on the crystal's structure and ground state.", "r²SCAN leaves the 4f electron of trivalent Ce at the Fermi level, which can make an insulator a metal. A partly filled 4f shell has several states in r²SCAN, and a calculation can end in one that is up to 0.1 eV per atom above the lowest.", "r²SCAN+rVV10 can give a metal moments that are too large, or that the real one lacks, and can choose the wrong order."], "caution": "Some of these results are doubtful; see the notes after them.", "structure": {"cell": {"a": 8.506, "c": 22.956}, "sites": [["K", "9d", 0.5, 0, 0.5], ["Ce", "9e", 0.5, 0, 0], ["Sn", "3a", 0, 0, 0], ["Se", "6c", 0, 0, 0.2623], ["Se", "18h", 0.1743, 0.8257, 0.5988]], "relaxed_in": "r²SCAN+rVV10", "starting_structure": "a calculated one from the Alexandria database"}, "values": {"sites": {"K": {"Vzz_1e21_V_per_m2": -1.37, "asymmetry": 0.15, "Vzz_axis": "along c", "isotope": "39K", "quadrupole_coupling_size_MHz": 1.99, "highest_NQR_line_MHz": 1.0}, "Ce": {"Vzz_1e21_V_per_m2": null}, "Sn": {"Vzz_1e21_V_per_m2": -1.53, "asymmetry": 0.0}, "Se1": {"Vzz_1e21_V_per_m2": 1.44, "asymmetry": 0.0}, "Se2": {"Vzz_1e21_V_per_m2": 19.1, "asymmetry": 0.07}}}, "ground_state": {"method": "r²SCAN+rVV10", "program": "dft", "energy_above_hull_meV_per_atom": 44, "magnetic_order": "ferromagnetic", "kind_of_order_is_decided_in_this_method": false}, "notes_on_the_results": {"notes": ["In 10²¹ V/m², Vzz comes out as +4.57 (asymmetry 0.58) at Ce. That isn't given as a value, since the f shell may be partly filled, and this calculation can't be relied on for which of its orbitals are filled.", "At Sn, Se1 and Se2, a coarser mesh of k-points may change the gradient by up to a quarter, or by 0.04 × 10²¹ V/m² where it is small.", "The remaining notes are on the crystal's structure and ground state.", "The magnetic order is undecided, since the lowest states are too close to rank with confidence.", "The ground state's Fermi level lies about 0.5 eV below a gap of about 0.3 eV, with 2 holes between them for every 15 atoms."]}, "run_times": {"this_property": ["r²SCAN+rVV10 single point with electric field gradients, 2 runs (15 atoms, spin-polarised): 2.7 min (6×6×6 k-mesh) and 2.9 min (432 k-points) on 16 vCPUs."]}}